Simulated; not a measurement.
{"material": "amorphous SiO₂/largely crystalline HfO₂ with an oxide layer of 50% Cs and 50% Gd", "family": "dipole layers between amorphous silica and largely crystalline hafnia", "design": {"dopant": "Gd", "codopant": "Cs", "share": 50}, "added_cations_1e14_per_cm2": {"Cs": 3.63, "Gd": 3.63}, "method": "Learned potentials made this structure. NEP89 quenched the two films, and PET-MAD relaxed them, and then, with every mass set to 25 u, melted the middle of the stack at 5000 K, held it at 3200 K for 4.5 ps, cooled it to 1400 K in 9 ps and then to 100 K, and relaxed it. r²SCAN in VASP at 420 eV (PAW, Γ point, dipole correction) then relaxed it for up to 12 steps, towards 0.12 eV/Å. Atoms tagged 0 stayed where the potentials put them, and those tagged 2 moved as one body. A threshold shift is the vacuum step of a blank, which is the same stack with a layer of HfO₂, less this stack's. The learned potential is poor for open 4f shells, so it melted Y in place of Gd, and only the DFT relaxation tells the two apart. There Gd is trivalent, with its 4f electrons held in the core, so their levels are left out of the gap. Our DFT code has no PAW file of Eu, Gd or Yb with 4f in the core, so VASP calculated these cells. The undoped ones are our DFT code's.", "check_against_measurements": "This method missed its check: for six elements, differences between mean shifts were 0.32 V off, where 0.25 was allowed and predicting no change gives 0.44. That supports a large change's direction, and not its size. The other quantities are unchecked. No measured shift was compared for Cs. Measured with Gd alone, in other stacks: about −0.35 V from a cap of unknown dose, though +0.11 V without the gate's silicon overlayer (Caraveo-Frescas et al., Applied Physics Letters, 2012).", "limits": "There is no silicon channel, gate metal or fixed charge, and the layer was put at the interface by hand. The potentials have no explicit long-range electrostatics. PET-MAD's energies favour large dipoles more than r²SCAN's do, so it probably exaggerates differences between layers. The slab's free faces can set its gap. The melt's height is fixed by an assumed volume for each oxide, which the added thickness mostly repeats.", "note": "This is one small glass. Its step scatters from glass to glass by 0.6 to 1.2 V, depending on the layer, so only the mean of many is a prediction. A state's shares are of its weight inside VASP's PAW spheres, and another division would give other shares.", "zero_of_the_shifts": "The blank only adds HfO₂ to HfO₂, which should shift nothing, yet its vacuum step lies 0.26 ± 0.05 V from that of the stack with no layer, for an unknown cause. So the zero of these shifts is unsure by about that much, and those from the blank were mostly more negative than the measured ones.", "threshold_shift_of_all_cells_V": {"mean": -1.103, "standard_error": 0.09, "cells": 126, "mean_from_the_stack_with_no_layer": -0.842}, "r2SCAN": {"vacuum_step_hafnia_less_silica_eV": -1.065, "slab_gap_eV": 3.504, "highest_filled_state_shares": {"O": 0.97, "Si": 0.02, "Hf": 0.0, "Cs": 0.01, "Gd": 0.0}, "lowest_empty_state_shares": {"O": 0.15, "Si": 0.0, "Hf": 0.85, "Cs": 0.0, "Gd": 0.0}, "threshold_shift_V": -0.79, "largest_force_left_eV_per_angstrom": 0.302, "dopants": {"Cs": {"effective_coordination_number": 6.53, "oxygen_bond_angstrom": 3.075, "share_of_its_oxygens_on_Si": 0.58, "share_of_its_oxygens_on_Hf": 0.46}, "Gd": {"effective_coordination_number": 5.29, "oxygen_bond_angstrom": 2.287, "share_of_its_oxygens_on_Si": 0.21, "share_of_its_oxygens_on_Hf": 0.79}}, "Si_O_Si_bridges": 45, "oxygens_on_one_Si": 6, "O_O_bonds": 0}, "structure_from_the_learned_potentials": {"cell_angstrom": [10.5, 10.5, 30.0], "elements": "O O O O O O O O O O Si O O Si O Si O Si Si Si O O Si O Si Si O O O O O O O O O Si Si Si Si O O O O Si Si Si Si O O O O O O Si O Si Si Si O Si Si O O O Si O O O O O O O Hf O O Hf O O O Hf Hf O Hf O Hf Hf Hf Hf O Hf O O Hf O O O Hf Hf Hf O O O O O O O O O O O O Hf Hf O Hf Hf O O O Hf O O Hf O O O O O Hf O O O O O O Hf O O Hf O O O O Hf O Cs O O O Cs O O Gd O Cs Gd Cs O Gd Gd", "tags": "0000001010011001100101110011100000010111111100110101001010111010101111111112112222111122112121221122222111122212112212111111212121221221221122221111111111111111", "positions_angstrom": [[5.554, 1.892, 6.309], [6.562, 4.452, 5.801], [10.26, 9.547, 7.746], [0.335, 1.472, 8.865], [4.855, 10.169, 7.673], [3.696, 0.195, 5.333], [10.093, 4.492, 12.108], [0.95, 10.071, 5.419], [10.298, 7.757, 15.715], [6.982, 8.707, 7.774], [5.445, 3.518, 6.603], [3.269, 6.561, 13.712], [2.791, 10.363, 12.127], [2.313, 3.588, 6.237], [0.058, 5.784, 8.012], [3.41, 7.617, 9.67], [2.147, 4.544, 12.526], [0.138, 5.9, 6.397], [1.889, 1.726, 8.469], [4.298, 7.145, 12.634], [4.656, 7.613, 8.578], [2.118, 6.812, 9.155], [2.587, 5.093, 13.984], [7.927, 3.725, 9.818], [2.177, 0.62, 5.793], [10.296, 10.442, 9.075], [6.575, 3.709, 11.961], [3.21, 9.21, 9.833], [7.732, 1.272, 11.532], [8.821, 9.131, 5.716], [3.919, 3.954, 6.145], [5.776, 3.847, 8.193], [0.394, 7.495, 6.048], [2.238, 0.575, 7.401], [6.264, 9.827, 5.533], [3.828, 10.118, 13.417], [7.304, 8.705, 6.161], [2.386, 10.408, 10.562], [0.809, 5.873, 9.453], [1.235, 5.491, 14.881], [8.731, 10.439, 9.58], [6.205, 5.606, 10.162], [10.32, 6.611, 10.568], [1.025, 3.764, 11.615], [7.601, 5.665, 6.243], [6.919, 4.729, 8.997], [7.265, 0.336, 10.148], [4.627, 8.685, 13.018], [7.612, 5.646, 7.865], [3.799, 7.007, 11.108], [9.173, 5.46, 5.796], [4.891, 0.808, 13.591], [2.057, 3.175, 7.784], [10.387, 9.056, 6.204], [0.812, 9.937, 10.277], [5.102, 0.3, 6.189], [6.609, 5.38, 11.716], [5.566, 8.991, 8.539], [1.205, 4.438, 10.098], [9.669, 6.026, 11.948], [7.146, 2.65, 10.797], [7.103, 7.134, 5.706], [5.629, 6.171, 12.722], [1.957, 2.213, 5.37], [10.335, 6.366, 14.855], [1.336, 4.87, 5.887], [6.422, 1.675, 9.663], [8.049, 6.053, 11.966], [0.881, 2.234, 11.855], [10.12, 6.869, 13.272], [2.742, 1.305, 9.797], [6.198, 9.602, 9.977], [6.666, 0.939, 20.377], [9.808, 0.363, 16.171], [8.938, 2.965, 17.829], [1.306, 7.214, 23.135], [8.656, 4.438, 20.668], [8.452, 1.608, 21.034], [8.305, 5.848, 24.611], [10.056, 4.549, 24.24], [4.808, 1.964, 23.138], [4.808, 5.845, 24.607], [9.99, 5.998, 20.459], [9.895, 0.717, 18.946], [4.876, 2.884, 18.291], [10.182, 9.191, 17.133], [6.554, 9.797, 24.237], [6.558, 4.552, 24.238], [3.172, 2.19, 19.086], [9.768, 10.18, 20.578], [6.554, 8.325, 22.845], [1.657, 9.066, 17.599], [1.305, 1.963, 23.139], [0.957, 4.572, 19.904], [1.304, 8.654, 24.66], [8.304, 0.596, 24.614], [7.89, 7.795, 19.018], [1.977, 8.451, 19.516], [10.054, 9.799, 24.238], [3.056, 3.074, 22.854], [10.056, 3.075, 22.852], [8.302, 8.654, 24.657], [4.809, 3.405, 24.664], [3.478, 9.823, 19.307], [4.461, 7.891, 16.947], [6.235, 6.43, 19.678], [6.386, 3.091, 19.72], [4.802, 0.595, 24.61], [10.056, 8.324, 22.848], [3.056, 8.326, 22.848], [1.208, 1.915, 21.053], [8.305, 7.213, 23.133], [2.899, 5.259, 20.327], [1.328, 6.944, 20.951], [4.805, 7.213, 23.133], [3.057, 4.549, 24.24], [1.33, 9.831, 20.782], [1.306, 5.844, 24.608], [9.159, 6.202, 18.606], [6.57, 4.792, 20.782], [7.751, 9.646, 20.255], [3.742, 4.679, 18.504], [5.019, 6.318, 17.958], [4.615, 4.592, 21.065], [8.306, 3.406, 24.664], [8.42, 7.164, 21.026], [10.053, 5.796, 22.652], [4.814, 1.378, 21.067], [8.306, 1.962, 23.14], [10.145, 8.499, 19.281], [1.305, 3.402, 24.667], [3.048, 0.547, 22.653], [6.461, 0.957, 18.4], [3.056, 5.798, 22.654], [10.051, 0.546, 22.655], [2.891, 0.861, 20.502], [4.805, 8.653, 24.661], [6.553, 0.547, 22.654], [8.194, 1.163, 17.257], [5.821, 4.403, 17.114], [1.302, 0.594, 24.612], [6.557, 5.797, 22.65], [6.558, 3.076, 22.85], [3.054, 9.8, 24.238], [3.545, 4.05, 14.726], [1.493, 3.056, 16.785], [7.174, 1.919, 15.77], [8.208, 9.28, 17.579], [6.95, 6.867, 17.388], [9.263, 2.563, 13.938], [9.141, 5.394, 15.334], [3.005, 9.916, 14.786], [9.999, 2.835, 19.893], [3.459, 6.986, 19.478], [6.997, 8.335, 14.91], [8.031, 4.913, 17.131], [0.183, 9.858, 13.283], [4.332, 1.678, 16.708], [3.629, 9.846, 16.915], [5.165, 2.474, 14.932]]}, "structure_after_r2SCAN": {"cell_angstrom": [10.5, 10.5, 30.0], "elements": "O O O O O O O O O O Si O O Si O Si O Si Si Si O O Si O Si Si O O O O O O O O O Si Si Si Si O O O O Si Si Si Si O O O O O O Si O Si Si Si O Si Si O O O Si O O O O O O O Hf O O Hf O O O Hf Hf O Hf O Hf Hf Hf Hf O Hf O O Hf O O O Hf Hf Hf O O O O O O O O O O O O Hf Hf O Hf Hf O O O Hf O O Hf O O O O O Hf O O O O O O Hf O O Hf O O O O Hf O Cs O O O Cs O O Gd O Cs Gd Cs O Gd Gd", "tags": "0000001010011001100101110011100000010111111100110101001010111010101111111112112222111122112121221122222111122212112212111111212121221221221122221111111111111111", "positions_angstrom": [[5.554, 1.892, 6.309], [6.562, 4.452, 5.801], [10.26, 9.547, 7.746], [0.335, 1.472, 8.865], [4.855, 10.169, 7.673], [3.696, 0.195, 5.333], [10.032, 4.191, 11.942], [0.95, 10.071, 5.419], [10.222, 7.288, 15.708], [6.982, 8.707, 7.774], [5.445, 3.518, 6.603], [3.153, 6.476, 13.638], [2.791, 10.287, 12.117], [2.313, 3.588, 6.237], [0.058, 5.784, 8.012], [3.386, 7.616, 9.648], [2.072, 4.453, 12.469], [0.138, 5.9, 6.397], [1.889, 1.726, 8.469], [4.228, 7.044, 12.591], [4.656, 7.613, 8.578], [2.067, 6.83, 9.155], [2.569, 4.96, 13.919], [7.896, 3.694, 9.818], [2.177, 0.62, 5.793], [10.296, 10.442, 9.075], [6.421, 3.603, 11.885], [3.189, 9.204, 9.825], [7.659, 1.225, 11.497], [8.821, 9.131, 5.716], [3.919, 3.954, 6.145], [5.776, 3.847, 8.193], [0.394, 7.495, 6.048], [2.238, 0.575, 7.401], [6.264, 9.827, 5.533], [3.868, 10.004, 13.362], [7.304, 8.705, 6.161], [2.37, 10.418, 10.566], [0.806, 5.831, 9.451], [1.261, 5.192, 14.906], [8.73, 10.42, 9.566], [6.204, 5.608, 10.153], [10.266, 6.45, 10.591], [1.052, 3.62, 11.498], [7.601, 5.665, 6.243], [6.919, 4.729, 8.997], [7.257, 0.294, 10.114], [4.634, 8.563, 12.951], [7.612, 5.646, 7.865], [3.739, 6.937, 11.066], [9.173, 5.46, 5.796], [4.929, 0.69, 13.445], [2.057, 3.175, 7.784], [10.387, 9.056, 6.204], [0.802, 9.925, 10.268], [5.102, 0.3, 6.189], [6.531, 5.273, 11.706], [5.566, 8.991, 8.539], [1.255, 4.384, 10.03], [9.62, 5.74, 11.919], [7.079, 2.592, 10.741], [7.103, 7.134, 5.706], [5.535, 6.043, 12.702], [1.957, 2.213, 5.37], [10.292, 5.927, 14.838], [1.336, 4.87, 5.887], [6.429, 1.621, 9.564], [8.005, 5.837, 12.025], [1.041, 2.074, 11.676], [10.133, 6.476, 13.271], [2.773, 1.288, 9.766], [6.196, 9.559, 9.985], [6.55, 0.202, 20.039], [9.539, -0.184, 15.922], [9.028, 2.371, 17.696], [1.195, 6.498, 22.808], [8.529, 3.776, 20.417], [8.309, 0.868, 20.725], [8.194, 5.132, 24.284], [9.945, 3.833, 23.913], [4.697, 1.249, 22.811], [4.697, 5.129, 24.28], [9.859, 5.344, 20.148], [9.74, -0.067, 18.646], [4.698, 2.283, 18.062], [10.045, 8.747, 17.074], [6.443, 9.081, 23.91], [6.447, 3.836, 23.911], [3.108, 1.064, 18.523], [9.614, 9.403, 20.312], [6.443, 7.609, 22.518], [1.57, 8.654, 17.474], [1.194, 1.247, 22.812], [0.839, 3.91, 19.687], [1.193, 7.938, 24.333], [8.192, -0.12, 24.287], [7.723, 7.057, 18.708], [1.895, 7.756, 19.258], [9.942, 9.083, 23.911], [2.946, 2.358, 22.526], [9.945, 2.359, 22.525], [8.192, 7.938, 24.33], [4.698, 2.689, 24.337], [3.504, 8.948, 19.287], [4.323, 7.355, 16.785], [6.063, 5.704, 19.38], [6.345, 2.416, 19.32], [4.691, -0.12, 24.283], [9.945, 7.608, 22.521], [2.944, 7.61, 22.521], [1.211, 1.249, 20.746], [8.194, 6.497, 22.806], [2.751, 4.58, 20.096], [1.212, 6.265, 20.674], [4.694, 6.497, 22.806], [2.946, 3.833, 23.913], [1.198, 9.159, 20.482], [1.195, 5.128, 24.281], [8.99, 5.491, 18.336], [6.452, 4.085, 20.465], [7.611, 8.919, 19.981], [3.479, 3.914, 18.267], [4.825, 5.69, 17.657], [4.498, 3.806, 20.708], [8.195, 2.69, 24.337], [8.282, 6.468, 20.735], [9.942, 5.08, 22.325], [4.705, 0.751, 20.714], [8.195, 1.246, 22.813], [10.04, 7.763, 19.068], [1.194, 2.687, 24.34], [2.937, -0.169, 22.326], [6.416, 0.212, 18.059], [2.945, 5.082, 22.326], [9.94, -0.169, 22.328], [2.807, 0.088, 20.215], [4.694, 7.937, 24.334], [6.442, -0.169, 22.326], [8.131, 0.744, 17.015], [5.554, 3.815, 16.832], [1.192, -0.122, 24.285], [6.446, 5.081, 22.323], [6.447, 2.36, 22.524], [2.943, 9.084, 23.911], [3.598, 3.948, 14.59], [1.428, 2.562, 16.468], [7.3, 1.935, 15.693], [8.105, 8.493, 17.355], [6.751, 6.166, 17.102], [9.437, 2.031, 13.696], [9.155, 4.852, 15.204], [3.047, 9.726, 14.722], [9.921, 2.152, 19.733], [3.314, 6.239, 19.18], [7.034, 7.833, 14.751], [7.858, 4.154, 16.848], [0.371, 9.231, 13.309], [4.429, 1.281, 16.355], [3.624, 9.469, 16.893], [5.243, 2.412, 14.758]]}, "run_times": ["melt and quench of 2 cells with the learned potential PET-MAD, 64 runs (160 atoms): 2,176 to 5,678 s each on 4 vCPUs (AMD EPYC, Intel Xeon).", "r²SCAN relaxation in VASP, 126 runs (160 atoms): 1,190 to 7,216 s each on 16 vCPUs (AMD EPYC, Intel Xeon).", "HSE06 single point in VASP, 4 runs (160 atoms): 1,273 to 1,780 s each on 16 vCPUs (AMD EPYC, Intel Xeon)."]}